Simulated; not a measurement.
{"formula": "Cs2CdSnCl6", "space_group": "Fm-3m", "property": "orbital make-up of the electronic states", "method": {"name": "r²SCAN+rVV10, with Löwdin's projections of the states", "program": "our DFT code", "known_error": "In our tests on 61 crystals, our DFT code and VASP agreed within 0.05 eV on a centre and 1 point on a share nine times in ten, but another choice of orbitals often changes a share by 10 to 60% of itself, and typically moves a centre by 0.1 eV, or by 0.3 for an early metal's d and 0.7 for a metal's p."}, "notes": ["Our DFT code projects the states on free atoms' orbitals, made orthogonal by Löwdin's method, and our own script averages over energy, so counts and shares are approximate.", "A shell's centre is the mean energy of the middle 80% of its filled states, over all its element's atoms, and its marks are the means around their 10% and 90% points. Its count includes its share of the bonds, so a formally empty shell has one too.", "In our tests against measurement (in arXiv:1505.05245 and arXiv:2007.11150), r²SCAN put the d states of Zn and Cd 1.6 to 3.2 eV too high.", "Energies are from the valence-band top, and states are counted down to −17 eV. A shell may have gaps between its marks, so its centre is a mean and needn't be a level. Weight in a distant band can pull a mark far out, and the centre too.", "The shares of the highest filled and the lowest empty state are means over any states that are degenerate with them. Those within 0.3 eV can differ, since a flatter band nearby can outweigh that state.", "The empty d shell of Cs isn't projected on, so the other atoms' shares take in part of that weight.", "These states are calculated without spin–orbit coupling, which would split Cs 5p and Sn 5p.", "The remaining notes are on the crystal's structure and ground state.", "The gap of a halide in r²SCAN+rVV10 is typically 25 to 35% too narrow, by our tests."], "caution": "Some of these results are doubtful; see the notes after them.", "structure": {"cell": {"a": 10.741}, "sites": [["Cs", "8c", 0.25, 0.25, 0.25], ["Cd", "4a", 0, 0, 0], ["Sn", "4b", 0.5, 0.5, 0.5], ["Cl", "24e", 0.2427, 0, 0]], "relaxed_in": "r²SCAN+rVV10", "starting_structure": "a calculated one from the Alexandria database"}, "values": {"filled_shells": {"Cs 5p": {"electrons_per_atom": 6.0, "centre_eV": -7.78, "lower_mark_eV": -7.8, "upper_mark_eV": -7.7}, "Cd 4d": {"electrons_per_atom": 10.0, "centre_eV": -8.18, "lower_mark_eV": -8.4, "upper_mark_eV": -7.4}, "Sn 5s": {"electrons_per_atom": 1.9, "centre_eV": -4.78, "lower_mark_eV": -8.9, "upper_mark_eV": -0.3}, "Sn 5p": {"electrons_per_atom": 1.4, "centre_eV": null, "lower_mark_eV": null, "upper_mark_eV": -2.9}, "Cl 3p": {"electrons_per_atom": 5.6, "centre_eV": -2.9, "lower_mark_eV": -4.9, "upper_mark_eV": -2.1}}, "shares_within_0.3_eV_of_the_valence_band_top_percent": {"Cl 3p": 60, "Sn 5s": 33, "Cd 4d": 2, "the rest": 4}, "shares_within_0.3_eV_of_the_conduction_band_bottom_percent": {"Sn 5p": 44, "Cl 3p": 7, "the rest": 49}, "shares_of_the_highest_filled_state_percent": {"Cl 3p": 61, "Sn 5s": 32, "Cd 4d": 3, "the rest": 4}, "shares_of_the_lowest_empty_state_percent": {"Sn 5p": 45, "Cl 3p": 4, "the rest": 51}}, "ground_state": {"method": "r²SCAN+rVV10", "program": "our DFT code", "energy_above_hull_meV_per_atom": 12, "magnetic_order": "none"}, "notes_on_the_results": {"notes": ["Part of Sn 5p lies far down, among the s bands, which pull its lower mark down to −15.3 eV, and can pull its centre too, which comes out at −6.25 eV, so neither is given as a value.", "The highest energy at which Cs 5p holds most of the states is −7.68 eV, and the next band begins 0.10 eV above that.", "The rest of the states lies in shells that aren't named, such as most elements' outer s, or in no orbital, as between the atoms. At the conduction-band bottom it is so large that the named shells are a poor description. Most metals' empty p shells aren't projected on, so their neighbours' counts and shares take in part of that weight."]}, "run_times": {"this_property": ["Our DFT code, r²SCAN+rVV10 single point with density of states (10 atoms, 4×4×4 k-mesh, 9×9×9 k-mesh for the density of states): 13 s on 16 vCPUs (Intel Xeon)."]}}